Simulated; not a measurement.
{"property": "XPS core-level shifts at a defect", "host": "monoclinic HfO₂", "formula": "HfO2", "space_group": "P2_1/c", "defect": "N on a site of O next to an interstitial Cu", "symbol": "N_O–Cu_i(0)", "charge": 0, "series": ["Core-level shifts of N in monoclinic HfO₂", "Core-level shifts of Cu in monoclinic HfO₂", "Core-level shifts of the host's atoms around a guest on a site of O next to an interstitial Cu in monoclinic HfO₂"], "method": "Every value is calculated by DFT, and not measured, in the plane-wave PAW program VASP 6.6.1. The cell has 144 sites, on a lattice from r²SCAN in our DFT code, with one mean-value k-point, a cutoff of 410 eV, a finer grid for the density than usual and the PAW files Cu, Hf_sv_GW, N and O. The start is the lowest state of this charge in an earlier search of many sites, shapes and spins, in r²SCAN and HSE06. Its relaxation is in the meta-GGA r²SCAN, as a closed shell. That state's bonds, charges and core levels are used to choose at most three atoms, within 5.5 Å of the defect. On that structure, r²SCAN, the screened hybrid HSE06 and the GGA PBEsol give each one's binding energy as the difference of two total energies (ΔSCF), without and with a whole core hole. Its electron leaves the cell, the valence electrons relax, and the atoms and the other core electrons are held. The hole has no spin, and there is no spin–orbit coupling. Such an energy holds a constant of the PAW file, so only its shift is given, from a reference in the same supercell. Our own code aligns each cell with the perfect one by its far atoms' core levels, and takes out the potential of a charged defect's images, as Kumagai and Oba's point charges (Phys. Rev. B 89, 195205) in the crystal's calculated static permittivity. Bader charges are from critic2, with the smooth valence density summed in the whole density's basins, so they can differ from all-electron ones. The warm-ups start from neutral atoms' density, which in a charged cell draws a harmless warning from VASP's mixer (BRMIX).", "definitions": "A positive shift is to a higher binding energy. It's that between two peaks of one sample, with one Fermi level, in the limit of few defects. A defect that moves the Fermi level also moves all the peaks together, which isn't counted. A charged defect's own potential is counted, with no screening by free carriers or by a nearby defect of the other sign. The initial-state part is from the Kohn–Sham core level in the ground state, and the screening part is the rest, which is negative where the electrons screen the hole better than at the reference. The final state is the one that an SCF with a closed shell reached, and there are no satellites, widths or intensities. Few atoms lie beside a dilute defect, so a shift doesn't show that its peak could be seen. A small v is a vacancy.", "lab_check": "This method missed its lab check, whose mark was a mean miss of 25%. On 36 shifts of a host's atom with one or two known bonds changed, r²SCAN's mean miss was 0.63 eV, or 56% of the measured shifts' mean size (59% in HSE06 and 52% in PBEsol). Of the 34 that were measured at 0.3 eV or more, it gave 33 the right sign and 1 almost no shift, but it gave the smaller shift of Si–H in silicon the wrong sign. All are lines of O, C, Si, Ge or As, so no metal's line was checked, and none was measured at a lone defect in a bulk crystal. They are of the same bond at a surface, at an interface or in a film, where its strain, screening and charge differ. Our shift was too large in 13 of the 14 where our defect was charged (mostly O–H), and too small in 15 of the 22 where it was neutral. On 6 shifts between two forms of a guest, mostly in heavily doped or implanted samples, r²SCAN's mean miss was 2.55 eV (89%), with every sign right. Most of that miss is from two shifts in SiO₂ between forms of opposite charge, which it made about 2.5 times too large.", "known_error": "In our tests in r²SCAN, a cell about twice as large moved 35 shifts at 16 charged defects by a mean 0.02 eV (1.5% of their mean size) and at most 0.08, and 12 shifts at 6 neutral ones by a mean 0.04 eV (6%) and at most 0.15, at a deep defect in silicon. A cutoff of 600 eV with harder PAW files for the light elements moved 20 shifts by a mean 0.01 eV (0.7%). Like atoms' core levels in the perfect cells differ by up to 0.04 eV, and mostly by under 0.01, so a shift of under 0.1 eV means little. Searching 61 defects again, with three times the random moves, found a lower state at 7 of their 183 stable charges (4%).", "notes": ["In our tests on a few gas molecules, this PAW file for Hf, with its frozen core, made Hf 4f shifts from the HfO₂ molecule's line about 0.3 eV (19%) larger than all-electron ΔSCF's in PySCF."], "lines": [{"line": "N 1s", "atom": "N1", "which": "the defect's own N", "neighbours_in_r²SCAN": "1 Cu at 1.92 Å and 4 Hf at 2.16 to 2.27 Å", "Bader_charge_in_r²SCAN_e": -1.66, "against": "the line of N_O(-1) in the same crystal", "shift_eV": {"r²SCAN": 0.86, "HSE06": 0.86, "PBEsol": 0.87}, "agreement_between_methods": "The three methods agree on the sign. They span 0.01 eV, or 1% of their mean size.", "parts_in_r²SCAN_eV": {"initial_state": 0.91, "screening": -0.05}, "alignment_and_images_included_in_r²SCAN_eV": 0.27, "reference_sites_in_r²SCAN": [{"neighbours": "4 Hf at 2.10 to 2.17 Å and 4 O at 2.57 to 2.70 Å", "Bader_charge_e": -1.71}]}, {"line": "Cu 2p", "atom": "Cu2", "which": "the defect's own Cu", "neighbours_in_r²SCAN": "3 O at 1.90 to 2.40 Å, 1 N at 1.92 Å and 5 Hf at 2.56 to 2.83 Å", "Bader_charge_in_r²SCAN_e": 0.57, "against": "the line of Cu_Hf(-3) in the same crystal", "shift_eV": {"r²SCAN": 3.12, "HSE06": 3.15, "PBEsol": 3.02}, "agreement_between_methods": "The three methods agree on the sign. They span 0.13 eV, or 4% of their mean size.", "parts_in_r²SCAN_eV": {"initial_state": 3.77, "screening": -0.65}, "alignment_and_images_included_in_r²SCAN_eV": 0.74, "reference_sites_in_r²SCAN": [{"neighbours": "4 O at 1.96 to 2.48 Å", "Bader_charge_e": 0.78}]}, {"line": "Hf 4f", "atom": "Hf6", "which": "the Hf whose bonds the defect changes most, or one of several such, which is on or near a site of its own, 2.2 Å from the nearest part of the defect", "neighbours_in_r²SCAN": "6 O at 2.08 to 2.33 Å, 1 N at 2.17 Å and 1 Cu at 2.56 Å", "Bader_charge_in_r²SCAN_e": 2.57, "against": "the line of Hf in the perfect crystal", "shift_eV": {"r²SCAN": -0.51, "HSE06": -0.5, "PBEsol": -0.49}, "agreement_between_methods": "The three methods agree on the sign. They span 0.02 eV, or 4% of their mean size.", "parts_in_r²SCAN_eV": {"initial_state": -0.32, "screening": -0.19}, "alignment_and_images_included_in_r²SCAN_eV": 0.09, "reference_sites_in_r²SCAN": [{"neighbours": "7 O at 2.04 to 2.25 Å", "Bader_charge_e": 2.66}]}], "structure_in_r²SCAN": {"shape": "One N lies on a 4-fold site of O, with 1 Cu at 1.92 Å, 4 Hf at 2.16 to 2.27 Å and 4 O at 2.60 to 2.73 Å. One Cu lies between the sites, with 3 O at 1.90 to 2.40 Å, 1 N at 1.92 Å and 5 Hf at 2.56 to 2.83 Å. Those two atoms are 1.92 Å apart. The site of O that holds N is of kind 1 of 2, which has 4 Hf at 2.14 to 2.25 Å in the perfect crystal.", "largest_force_eV_per_Å": 0.03, "triplet_above_the_closed_shell_at_this_structure_and_k_point_eV": 3.62, "nearest_and_most_shifted_atoms": {"columns": "atom, x, y and z (Å from the defect's middle), Bader charge (e), and initial-state shift (eV; Cu 2p, Hf 4f, N 1s and O 1s) from its own site in the perfect crystal, or for one of the defect's own atoms from its reference", "rows": ["N1 -0.756 -0.441 0.389 -1.66 +0.91", "Cu2 0.756 0.441 -0.389 +0.57 +3.77", "O3 1.555 1.725 -1.534 -1.28 +0.77", "O4 2.088 -1.027 -0.594 -1.30 +0.52", "Hf5 -2.332 -1.548 1.362 +2.63 -0.14", "Hf6 -0.234 1.017 1.905 +2.57 -0.32", "Hf7 -1.928 0.568 -1.201 +2.60 -0.25", "Hf8 0.225 -2.109 -0.798 +2.59 -0.10", "O9 -0.338 -0.589 -2.264 -1.37 +0.07", "O10 1.000 2.504 1.122 -1.30 +0.07", "O11 -3.149 -0.920 -0.507 -1.29 -0.08", "O12 -1.379 2.140 0.213 -1.36 -0.18", "O13 1.561 -0.085 2.099 -1.31 +0.01", "Hf14 3.311 0.564 -1.275 +2.62 +0.14", "O15 -1.253 -0.529 3.072 -1.35 +0.04", "O16 -1.308 -3.187 0.190 -1.35 +0.06", "O17 4.796 -0.567 -2.226 -1.35 +0.15"]}, "references": {"Cu_Hf(-3)": "One Cu lies 0.73 Å from a 7-fold site of Hf, with 4 O at 1.96 to 2.48 Å.", "N_O(-1)": "One N lies on a 4-fold site of O, with 4 Hf at 2.10 to 2.17 Å and 4 O at 2.57 to 2.70 Å. The site of O that holds N is of kind 1 of 2, which has 4 Hf at 2.14 to 2.25 Å in the perfect crystal."}, "primitive_cell_Å": ["5.1136 0.0000 -0.0068", "0.0000 5.1816 0.0000", "-0.8647 0.0000 5.2237"], "supercell_matrix": [[-1, 2, -1], [1, 2, 1], [2, -1, -1]], "nearest_image_Å": 12.4}, "run_times": ["r²SCAN relaxation in VASP, with core levels and a triplet's single point, 3 runs (144 to 145 atoms): 968 to 3,014 s each on 16 vCPUs (AMD EPYC, Intel Xeon).", "r²SCAN relaxation of the perfect cell in VASP, with core levels (144 atoms): 401 s on 16 vCPUs (AMD EPYC).", "r²SCAN single point in VASP, and its Bader charges in critic2, 4 runs (144 to 145 atoms): 276 to 572 s each on 16 vCPUs (AMD EPYC, Intel Xeon).", "r²SCAN single points without a core hole and with each, in VASP, from a semilocal warm-up, 5 runs (144 to 145 atoms): 392 to 2,287 s each on 16 vCPUs (AMD EPYC).", "HSE06 single point without a core hole, in VASP, from a semilocal warm-up, 4 runs (144 to 145 atoms): 1,545 to 2,559 s each on 16 vCPUs (AMD EPYC).", "HSE06 single point with a core hole, in VASP, from a semilocal warm-up, 8 runs (144 to 145 atoms): 1,078 to 2,510 s each on 16 vCPUs (AMD EPYC, Intel Xeon).", "PBEsol single points without a core hole and with each, in VASP, from a semilocal warm-up, 5 runs (144 to 145 atoms): 258 to 1,102 s each on 16 vCPUs (AMD EPYC).", "PBEsol single point without a core hole, in VASP, from a semilocal warm-up (144 atoms): 178 s on 16 vCPUs (AMD EPYC)."]}